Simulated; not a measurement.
{"formula": "Mn3Sb(PO4)4", "space_group": "Cm", "property": "Bader charges", "method": {"name": "r²SCAN+U (U = 1.7 eV on Mn), with Bader's analysis of the density", "program": "our DFT code", "known_error": "In our tests on over 100 crystals, our DFT code's and VASP's mean charges of an element differed by 0.01 e in the median, and by about 0.3 e at most, in perchlorates, where our DFT code's match a calculation with all the electrons."}, "notes": ["Sites are numbered by element in the order of the structure's list, and are given only where an element's atoms differ by 0.05 e or more.", "A Bader charge is not an oxidation state: in a salt it's usually smaller, and in an alloy it also counts how the atoms share the space.", "Our own script averages the atoms' charges, and gives any maximum of the density on a bond between two like atoms of a non-metal or metalloid to those atoms.", "Electrons between the atoms, as in an electride, count as an atom's unless the density has a maximum there.", "The values leave out spin–orbit coupling.", "The remaining notes are on the crystal's structure and ground state.", "r²SCAN+U can choose the wrong magnetic order, or give one to a crystal that really has none."], "caution": "The crystal's structure or ground state is in some doubt; see the notes after the results.", "values": {"mean_charges_e": {"Mn": 1.83, "Sb": 2.66, "P": 3.87, "O": -1.48}, "charges_of_unlike_sites_e": {"Mn1": 1.91, "Mn2": 1.82, "Mn3": 1.7, "Mn4": 1.93, "Sb1": 3.16, "Sb2": 2.16, "O1": -1.44, "O2": -1.49, "O3": -1.48, "O4": -1.48, "O5": -1.48, "O6": -1.43, "O7": -1.52, "O8": -1.47, "O9": -1.45, "O10": -1.49, "O11": -1.49, "O12": -1.47, "O13": -1.53, "O14": -1.5, "O15": -1.49, "O16": -1.49, "O17": -1.51, "O18": -1.44, "O19": -1.43, "O20": -1.46}, "mean_basin_volumes_Å3": {"Mn": 9.4, "Sb": 12.6, "P": 2.8, "O": 15.0}}, "structure": {"cell": {"a": 9.763, "b": 12.177, "c": 10.83, "beta": 114.83}, "sites": [["Mn", "2a", 0, 0, 0], ["Mn", "2a", 0.4829, 0, 0.9947], ["Mn", "4b", 0.1204, 0.2491, 0.4314], ["Mn", "4b", 0.2017, 0.2516, 0.9277], ["Sb", "2a", 0.4245, 0, 0.5014], ["Sb", "2a", 0.9049, 0, 0.5063], ["P", "2a", 0.0492, 0, 0.3148], ["P", "2a", 0.1646, 0, 0.8143], ["P", "2a", 0.5258, 0, 0.2942], ["P", "2a", 0.6646, 0, 0.8145], ["P", "4b", 0.0498, 0.2487, 0.1097], ["P", "4b", 0.4557, 0.2382, 0.6314], ["O", "2a", 0.016, 0, 0.8321], ["O", "2a", 0.1256, 0, 0.6616], ["O", "2a", 0.2206, 0, 0.3504], ["O", "2a", 0.4167, 0, 0.1469], ["O", "2a", 0.5173, 0, 0.8297], ["O", "2a", 0.6245, 0, 0.6559], ["O", "2a", 0.6864, 0, 0.3123], ["O", "2a", 0.965, 0, 0.1619], ["O", "4b", 0.0034, 0.2537, 0.7839], ["O", "4b", 0.0053, 0.0974, 0.3841], ["O", "4b", 0.0894, 0.3489, 0.0432], ["O", "4b", 0.0873, 0.1491, 0.0386], ["O", "4b", 0.0926, 0.2582, 0.6015], ["O", "4b", 0.1463, 0.2457, 0.2617], ["O", "4b", 0.2642, 0.3995, 0.8792], ["O", "4b", 0.2626, 0.101, 0.8833], ["O", "4b", 0.336, 0.3235, 0.5502], ["O", "4b", 0.3615, 0.1272, 0.5739], ["O", "4b", 0.3826, 0.2517, 0.0853], ["O", "4b", 0.4919, 0.0957, 0.3803]], "relaxed_in": "r²SCAN+U (U = 1.7 eV on Mn)", "starting_structure": "a calculated one from the Materials Project"}, "ground_state": {"method": "r²SCAN+U", "program": "our DFT code", "energy_above_hull_meV_per_atom": 69, "magnetic_order": "antiferromagnetic", "kind_of_order_is_decided_in_this_method": false}, "notes_on_the_results": {"notes": ["The remaining notes are on the crystal's structure and ground state.", "The magnetic order is undecided, since the lowest states are too close to rank with confidence.", "The crystal comes out as a metal with its U, which suits insulators: a U favours moments, and an order of charges or orbitals that would open a gap can be missed.", "The ground state leaves out spin–orbit coupling, which would change its few states at the Fermi level."]}, "run_times": {"this_property": ["Our DFT code, r²SCAN+U single point with Bader charges (96 atoms, 80 k-points, spin-polarised): 23 min on 32 vCPUs (AMD EPYC)."]}}